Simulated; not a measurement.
{"reaction": "[Si(H₂SiO₄)(OH)₃]⁻ + H₄SiO₄ ⇌ [Si(H₂SiO₄)(H₃SiO₄)(OH)₂]⁻ + H₂O", "what": "Exchange of hydroxide, oxide or water for H₄SiO₄, to give Si(IV) with 2 × silicate, at a net charge of −1", "ligand": {"name": "silicate", "as_a_neutral_molecule": "H₄SiO₄", "SMILES_without_its_movable_protons,_and_with_its_donors_numbered": "[O-:1][Si]([O-:2])([O-:3])[O-:4]"}, "about": "An equilibrium in water at 25 °C and infinite dilution, of the sort that decides what wet etches, cleans and polishes dissolve and keep in solution. A complex here has one central atom, and is given in its lowest form found, with whatever number of bound waters that has. Ions and ligands are crossed to fill series, so many of these species would really precipitate, polymerise or react further, or form too slowly to be seen, and none of that is considered.", "series": ["Exchange of hydroxide, oxide or water for H₄SiO₄, to give M(IV) with 2 × silicate, at a net charge of −1", "Exchange of hydroxide, oxide or water for L, with a charge of 0, to give Si(IV) with 2 × L, at a net charge of −1", "Exchange of hydroxide, oxide or water for H₄SiO₄, to give Si(IV) with n × silicate, at a net charge of −1", "Exchange of hydroxide, oxide or water for H₄SiO₄, to give Si(IV) with 2 × silicate, at a net charge of q"], "method": {"solvent": "There are two models of the water, both inside a continuum. The fuller one gives each solute 12 explicit outer waters, beyond any that are bound to its centre. The other has no outer waters. The continuum has no hydrogen bonds, and hydrates small or highly charged ions too weakly, so without outer waters a reaction that neutralises charge is often too favourable by many powers of ten.", "structures": "The learned potential OrbMol-v2, with a cheap continuum and corrections from DFT, searched the number of bound waters, the donors, the protons' places, the shape and the conformation. The lowest forms were then relaxed in B3LYP-D4 by PySCF, in C-PCM water with SMD's radii, with def2-SVP on H to F, def2-TZVP on heavier atoms (less the main groups' f functions), and diffuse functions on N, chalcogens and halogens. They were ranked by their free energy in ωB97M-V, the main method, less 8 kJ/mol for each bound water, which is our estimate of its gain from outer waters. The lowest was given outer waters, as were any close second and any likely form with one or two more bound waters, which may last only among outer ones. The lowest of those was then taken, by that method and the potential's vibrations, or by DFT's own where those were in doubt. It's used in every method. The model with no outer waters uses the form from which that cluster was begun, which needn't be its own lowest. Except under its clusters, a species is described below as it is with no outer waters.", "outer_waters": "The learned potential searched about 250 arrangements of the outer waters on that form, and B3LYP-D4 relaxed the whole of the likeliest cluster in which the solute keeps its protons and ligands. Its vibrations are from one-sided differences of DFT's forces, less the potential's estimate of their anharmonic error. A solute X has the chemical potential of X(H₂O)₁₂, less that of (H₂O)₁₂ at a twelfth of the liquid's concentration. One minimum so stands for the liquid's many arrangements. Bound waters may come off as it relaxes, which leaves more than 12 outer ones, and those further ones are subtracted at water's own chemical potential. The solute's conformation isn't searched again among the waters, so it may keep an inner hydrogen bond that they would really open. A free ligand, or an ion with only water's ligands, usually has the mean of two or three independent searches. Any CCSD(T) value with outer waters is ωB97M-V's, plus what CCSD(T) changes in the reaction without them, in which each proton is for this counted as H₃O⁺ less H₂O. There is none if a species has another form among the waters.", "free_energies": "All methods share the terms for nuclear motion: a rigid rotor with B3LYP-D4's unscaled harmonic vibrations, from differences of its forces, with Grimme's free-rotor entropy for modes under about 100 cm⁻¹. Small imaginary wavenumbers, which waters' nearly free turns often give, count as real. The terms include the spin's multiplicity and the symmetry number, which for a complex and its clusters is that of its donors on the nearest ideal polyhedron, halved if it's chiral and its ligand isn't. A linear complex has the whole molecule's, if that is larger. Other forms, conformers and orbital degeneracy aren't counted. Solutes are at 1 mol/L, and water is the pure liquid.", "energies": "Final energies are single points by PySCF, in the def2-TZVPD basis with density fitting, in SMD's continuum of water at 25 °C, with SMD18's radii for Br and I and at least 2 Å for each metal. Elements past Kr have def2's scalar-relativistic core potentials, and there is no other relativity, no spin–orbit coupling and no counterpoise correction. The second continuum is C-PCM, with 1.2 times the van der Waals radii (1.32 Å for H, and at least 2.4 Å for metals) and no surface tensions. The values in a vacuum are on the same structures. There most ions with two or more negative charges don't bind their last electrons, which only the basis holds in. CCSD(T) is a composite estimate of its basis limit in a vacuum, with ωB97M-V's solvation energy added: Hartree–Fock in quadruple zeta, MP2's correlation extrapolated from triple and quadruple zeta (both by PySCF), and Psi4's DLPNO-CCSD(T) less its local MP2 in triple zeta, with its normal cut-offs, but for a tight one on pairs and looser ones on triples. The bases are jun-cc-pV(n+d)Z for H, B to F and Al to Cl, cc-pwCVnZ for the d block, and aug-cc-pwCVnZ less its highest diffuse shell for the heavier p block, with core potentials from Cu on. The d block's outer cores and the heavier p block's d shells are correlated, and other cores are frozen. On 14 small reactions of ours, the local approximation was 0.014 eV (0.6% of their mean size) from canonical CCSD(T) on average, and at most 0.04 eV (3%), and bound every complex a little too weakly.", "water": "With outer waters, a water molecule's chemical potential is the step from (H₂O)₁₂ to (H₂O)₁₃, by the means of about 16 searches of each. Without them, it's that of one molecule in the continuum, at 55.34 mol/L.", "properties": "Charges, spins and Wiberg's bond orders are of ωB97M-V's orbitals in SMD, in intrinsic atomic orbitals that are built on the free atoms' Hartree–Fock orbitals. The frontier levels are that calculation's too, where the lowest empty one is often a diffuse state, and the dipole is about the centre of mass.", "tests": "Of 464 species that were searched again with twice the starts, 13 came out over 14 kJ/mol lower with outer waters, which is 2.5 powers of ten in a constant, and 13 as much higher. The largest fall was 25 kJ/mol. Of 925 searches of outer waters on ions that had several, 1 ended over 25 kJ/mol above their middle one, or the lower of two. Such a stray is left out, but wouldn't be noticed in a complex with a ligand, which nearly always has only one. In 189 reactions with no outer waters, ωB97M-V/def2-QZVPPD was 2.9 kJ/mol from the main method on average (4.2% of their free energies' mean size). In 189 reactions with no outer waters, ωB97M-V by Psi4 was 0.9 kJ/mol from the main method on average (1.3% of their free energies' mean size).", "runs": "The runs below include those on rival forms, whose warnings needn't apply to the forms that are used."}, "results": [{"model": "with 12 outer waters", "equation": "[Si(H₂SiO₄)(OH)₃]⁻ + H₄SiO₄ ⇌ [Si(H₂SiO₄)(H₃SiO₄)(OH)₂]⁻ + H₂O", "known_error": "We found too few measured constants of this sort to check it. As a rough guide, this is the check of our binding constants. Against 553 binding constants that were measured, or follow from measured constants, ωB97M-V's values with 12 outer waters were 2.5 powers of ten off on average (50% of their mean size), with a mean error of +1.8.", "scatter": "Independent searches of one solute's outer waters scatter by about 6 kJ/mol, which here is a standard deviation of about 1.5 in the value.", "log₁₀ K of exchange": {"ωB97M-V": 3.9, "PBE0-D3(BJ)": 3.7, "r²SCAN-D4": 2.9, "CCSD(T)": 4.1}, "agreement": "The 4 methods agree in sign, and span 1.2, or 31% of ωB97M-V's value. They share the structures and the model of the water, whose errors aren't in that spread."}, {"model": "with no outer waters", "equation": "[Si(H₂SiO₄)(OH)₃]⁻ + H₄SiO₄ ⇌ [Si(H₂SiO₄)(H₃SiO₄)(OH)₂]⁻ + H₂O", "known_error": "We found too few measured constants of this sort to check it. As a rough guide, this is the check of our binding constants. Against 553 binding constants that were measured, or follow from measured constants, ωB97M-V's values with no outer waters were 9.3 powers of ten off on average (185% of their mean size), with a mean error of +9.3.", "log₁₀ K of exchange": {"ωB97M-V": 4.4, "PBE0-D3(BJ)": 5.0, "r²SCAN-D4": 5.0, "LC-ωPBE-D3(BJ)": 5.0, "CCSD(T)": 4.5}, "agreement": "The 5 methods agree in sign, and span 0.6, or 14% of ωB97M-V's value. They share the structures and the model of the water, whose errors aren't in that spread.", "in_another_continuum": {"ωB97M-V in C-PCM": 5.0}}], "free_energy's_parts_kJ_per_mol": {"ωB97M-V energy in a vacuum": -59.0, "ωB97M-V SMD solvation": 19.5, "B3LYP-D4 nuclear motion, with spin and symmetry": 14.6, "total with no outer waters": -24.8, "ωB97M-V change to the model with outer waters": 2.5, "total with 12 outer waters": -22.4}, "species": [{"species": "[Si(H₂SiO₄)(OH)₃]⁻", "spin": "singlet", "coordination_number": 4, "shape": "tetrahedral", "bonds_to_the_centre": [{"donor": "O of H₂SiO₄", "B3LYP-D4_lengths_Å": [1.632], "ωB97M-V_bond_orders": [0.73]}, {"donor": "OH", "B3LYP-D4_lengths_Å": [1.635, 1.639, 1.641], "ωB97M-V_bond_orders": [0.77, 0.74, 0.74]}], "ωB97M-V_charges_e": {"Si": 1.95, "H₂SiO₄": -1.38, "OH, on average": -0.52}, "the_ligands'_movable_protons_are_on": {"O": 2}, "most_positive_proton": {"on": "O", "ωB97M-V_charge_e": 0.424, "B3LYP-D4_bond_length_Å": 0.969}, "ωB97M-V_levels_eV": {"highest filled": -9.981, "lowest empty": 0.632}, "ωB97M-V_dipole_D": 4.65, "ωB97M-V_SMD_solvation_energy_kJ_per_mol": -311.5, "CCSD_T1_diagnostic": 0.0125, "B3LYP-D4_zero_point_energy_kJ_per_mol": 209.2, "symmetry_number": 3, "searched": {"relaxations by the learned potential": 660, "constitutions ranked by DFT": 37, "forms that DFT began to relax": 9}, "other_forms": [{"form": "[Si(H₃SiO₄)(OH)₄]⁻", "spin": "singlet", "shape": "trigonal bipyramidal", "donors": {"O of H₃SiO₄": 1, "OH": 4}, "the_ligands'_movable_protons_are_on": {"O": 3}, "free_energy_above_it_with_no_outer_waters_kJ_per_mol": {"ωB97M-V": 13.7, "PBE0-D3(BJ)": 18.5, "r²SCAN-D4": 15.0, "LC-ωPBE-D3(BJ)": 16.9}}], "forms_compared_with_outer_waters": {"about": "Each is from its own search, and as DFT left it. Their free energies are by ωB97M-V and the learned potential's vibrations, and are unsure by about 10 kJ/mol. ", "forms": [{"form": "[Si(H₂SiO₄)(OH)₃]⁻", "spin": "singlet", "shape": "tetrahedral", "donors": {"O of H₂SiO₄": 1, "OH": 3}, "the_ligands'_movable_protons_are_on": {"O": 2}, "free_energy_kJ_per_mol": 0}, {"form": "[Si(H₃SiO₄)(OH)₄]⁻", "spin": "singlet", "shape": "trigonal bipyramidal", "donors": {"O of H₃SiO₄": 1, "OH": 4}, "the_ligands'_movable_protons_are_on": {"O": 3}, "free_energy_kJ_per_mol": 47}]}, "its_clusters_with_outer_waters": [{"hydrogen_bonds_given_to_the_outer_waters": 5, "hydrogen_bonds_taken_from_them": 7, "ωB97M-V_charge_on_them_e": -0.09, "B3LYP-D4_bonds_to_the_centre_Å": {"O of H₂SiO₄": [1.616], "OH": [1.632, 1.634, 1.648]}, "ωB97M-V_chemical_potential_less_that_with_no_outer_waters_kJ_per_mol": -24.5}]}, {"species": "H₄SiO₄", "spin": "singlet", "the_ligands'_movable_protons_are_on": {"O": 4}, "most_positive_proton": {"on": "O", "ωB97M-V_charge_e": 0.428, "B3LYP-D4_bond_length_Å": 0.969}, "ωB97M-V_most_negative_donor's_charge_e": -0.92, "ωB97M-V_levels_eV": {"highest filled": -11.719, "lowest empty": 0.585}, "ωB97M-V_dipole_D": 0.04, "ωB97M-V_SMD_solvation_energy_kJ_per_mol": -61.8, "CCSD_T1_diagnostic": 0.011, "B3LYP-D4_zero_point_energy_kJ_per_mol": 146.7, "symmetry_number": 2, "searched": {"relaxations by the learned potential": 176, "constitutions ranked by DFT": 1, "forms that DFT began to relax": 5}, "its_clusters_with_outer_waters": [{"hydrogen_bonds_given_to_the_outer_waters": 4, "hydrogen_bonds_taken_from_them": 5, "ωB97M-V_charge_on_them_e": 0.13, "ωB97M-V_chemical_potential_less_that_with_no_outer_waters_kJ_per_mol": 3.9}, {"hydrogen_bonds_given_to_the_outer_waters": 4, "hydrogen_bonds_taken_from_them": 5, "ωB97M-V_charge_on_them_e": 0.13, "ωB97M-V_chemical_potential_less_that_with_no_outer_waters_kJ_per_mol": 3.7}, {"hydrogen_bonds_given_to_the_outer_waters": 4, "hydrogen_bonds_taken_from_them": 5, "ωB97M-V_charge_on_them_e": 0.12, "ωB97M-V_chemical_potential_less_that_with_no_outer_waters_kJ_per_mol": 6.5}]}, {"species": "[Si(H₂SiO₄)(H₃SiO₄)(OH)₂]⁻", "spin": "singlet", "coordination_number": 4, "shape": "tetrahedral", "bonds_to_the_centre": [{"donor": "O of H₂SiO₄", "B3LYP-D4_lengths_Å": [1.617], "ωB97M-V_bond_orders": [0.74]}, {"donor": "O of H₃SiO₄", "B3LYP-D4_lengths_Å": [1.621], "ωB97M-V_bond_orders": [0.72]}, {"donor": "OH", "B3LYP-D4_lengths_Å": [1.635, 1.638], "ωB97M-V_bond_orders": [0.75, 0.74]}], "ωB97M-V_charges_e": {"Si": 1.97, "H₃SiO₄": -0.69, "H₂SiO₄": -1.3, "OH, on average": -0.49}, "the_ligands'_movable_protons_are_on": {"O": 5}, "most_positive_proton": {"on": "O", "ωB97M-V_charge_e": 0.425, "B3LYP-D4_bond_length_Å": 0.968}, "ωB97M-V_levels_eV": {"highest filled": -10.064, "lowest empty": 0.553}, "ωB97M-V_dipole_D": 4.69, "ωB97M-V_SMD_solvation_energy_kJ_per_mol": -323.0, "CCSD_T1_diagnostic": 0.0121, "B3LYP-D4_zero_point_energy_kJ_per_mol": 296.3, "symmetry_number": 1, "searched": {"relaxations by the learned potential": 308, "constitutions ranked by DFT": 22, "forms that DFT began to relax": 9}, "other_forms": [{"form": "[SiO(H₃SiO₄)₂(OH)]⁻", "spin": "singlet", "shape": "tetrahedral", "donors": {"O of H₃SiO₄": 2, "OH": 1, "O": 1}, "the_ligands'_movable_protons_are_on": {"O": 6}, "free_energy_above_it_with_no_outer_waters_kJ_per_mol": {"ωB97M-V": 12.7, "PBE0-D3(BJ)": 13.6, "r²SCAN-D4": 14.5, "LC-ωPBE-D3(BJ)": 13.7}}, {"form": "[Si(H₃SiO₄)₂(OH)₃]⁻", "spin": "singlet", "shape": "trigonal bipyramidal", "donors": {"O of H₃SiO₄": 2, "OH": 3}, "the_ligands'_movable_protons_are_on": {"O": 6}, "free_energy_above_it_with_no_outer_waters_kJ_per_mol": {"ωB97M-V": 31.9, "PBE0-D3(BJ)": 38.0, "r²SCAN-D4": 35.1, "LC-ωPBE-D3(BJ)": 36.5}}], "B3LYP-D4_harmonic_wavenumbers_cm⁻¹": "8i 21 38 51 96 146 154 156 184 220 225 227 240 251 262 279 297 307 323 342 346 357 390 409 414 432 470 558 654 779 792 803 806 809 834 858 877 900 908 920 943 967 1016 1053 1063 1101 1281 2080 3809 3810 3816 3816 3817 3820", "B3LYP-D4_atoms_Å": "Si 0.000 0.000 0.000; O -1.408 -0.736 0.322; Si -2.237 -1.970 0.997; O -3.247 -1.411 2.167; O -1.256 -3.086 1.617; O -3.200 -2.498 -0.225; O 1.215 -1.066 -0.040; Si 1.673 -2.619 -0.390; O 0.797 -3.705 0.350; O 1.604 -2.645 -2.047; O 3.293 -2.717 -0.040; O 0.340 1.165 1.100; O -0.239 0.755 -1.430; H 1.729 -3.506 -2.472; H -3.766 -3.266 -0.055; H -0.385 -3.353 1.079; H 3.517 -2.966 0.868; H 0.480 1.290 -1.798; H -2.866 -1.206 3.034; H 0.665 0.899 1.973", "forms_compared_with_outer_waters": {"about": "Each is from its own search, and as DFT left it. Their free energies are by ωB97M-V and the learned potential's vibrations, and are unsure by about 10 kJ/mol. ", "forms": [{"form": "[Si(H₂SiO₄)(H₃SiO₄)(OH)₂]⁻", "spin": "singlet", "shape": "tetrahedral", "donors": {"O of H₃SiO₄": 1, "O of H₂SiO₄": 1, "OH": 2}, "the_ligands'_movable_protons_are_on": {"O": 5}, "free_energy_kJ_per_mol": 0}, {"form": "[SiO(H₃SiO₄)₂(OH)]⁻", "spin": "singlet", "shape": "tetrahedral", "donors": {"O of H₃SiO₄": 2, "OH": 1, "O": 1}, "the_ligands'_movable_protons_are_on": {"O": 6}, "free_energy_kJ_per_mol": 25}]}, "its_clusters_with_outer_waters": [{"hydrogen_bonds_given_to_the_outer_waters": 6, "hydrogen_bonds_taken_from_them": 8, "ωB97M-V_charge_on_them_e": -0.01, "B3LYP-D4_bonds_to_the_centre_Å": {"O of H₃SiO₄": [1.626], "O of H₂SiO₄": [1.629], "OH": [1.621, 1.641]}, "ωB97M-V_chemical_potential_less_that_with_no_outer_waters_kJ_per_mol": -26.4}], "the_first_cluster's_B3LYP-D4_atoms_Å": "Si 0.000 0.000 0.000; O -1.330 -0.826 0.439; Si -2.037 -2.141 1.090; O -3.070 -1.692 2.282; O -0.943 -3.176 1.710; O -2.891 -2.842 -0.111; O 1.162 -1.058 -0.430; Si 1.944 -2.396 0.113; O 1.571 -2.731 1.634; O 1.490 -3.622 -0.896; O 3.533 -2.026 -0.125; O 0.510 0.924 1.257; O -0.355 0.966 -1.253; H 1.413 -4.529 -0.490; H -3.329 -3.716 0.101; H 0.070 -3.009 1.703; H 4.183 -2.718 0.162; H 0.451 1.402 -1.651; H -2.598 -1.359 3.096; H 0.745 0.423 2.084; O 3.911 0.011 -1.984; H 4.808 0.364 -1.888; H 3.843 -0.702 -1.308; O 5.059 -4.051 0.860; H 5.270 -4.723 0.195; H 4.376 -4.468 1.440; O -3.936 -5.172 0.696; H -3.080 -5.579 0.955; H -4.311 -4.817 1.536; O 2.144 3.070 0.602; H 3.015 2.953 1.010; H 1.601 2.321 0.939; O 1.021 -0.762 3.290; H 1.754 -0.570 3.893; H 1.313 -1.545 2.726; O 1.306 -6.035 0.304; H 1.870 -5.838 1.084; H 0.391 -6.059 0.666; O 2.889 -4.916 2.334; H 2.908 -5.097 3.285; H 2.363 -4.070 2.210; O -4.839 -3.776 2.930; H -4.244 -3.003 2.797; H -4.575 -4.148 3.786; O -1.540 -0.809 4.315; H -1.557 -1.412 5.074; H -0.605 -0.826 3.995; O -1.275 -5.851 1.402; H -1.251 -6.278 2.273; H -1.149 -4.885 1.584; O 1.997 2.046 -1.992; H 2.150 2.505 -1.134; H 2.659 1.315 -1.998; O -0.991 -3.389 -2.246; H -1.664 -3.224 -1.557; H -0.140 -3.445 -1.761"}], "run_times": ["a search by a learned potential (OrbMol-v2, with a cheap continuum), with single points by B3LYP-D4 in C-PCM water in PySCF (20 atoms): 135 s on 16 vCPUs (AMD EPYC).", "relaxation of the likeliest forms by B3LYP-D4 in C-PCM water, in PySCF (17 atoms): 300 s on 8 vCPUs (AMD EPYC).", "a search by a learned potential (OrbMol-v2, with a cheap continuum), with single points and forces by B3LYP-D4 in C-PCM water in PySCF, 3 runs (20 to 26 atoms): 204 to 725 s each on 16 vCPUs (AMD EPYC).", "a search by a learned potential (OrbMol-v2, with a cheap continuum), with single points by B3LYP-D4 in C-PCM water in PySCF, 2 runs (3 to 9 atoms): 18 to 60 s each on 8 vCPUs (AMD EPYC).", "relaxation of the likeliest forms by B3LYP-D4 in C-PCM water, in PySCF, 2 runs (3 to 9 atoms): 17 to 154 s each on 4 vCPUs (AMD EPYC).", "vibrations by B3LYP-D4 in C-PCM water, in PySCF, 2 runs (3 to 9 atoms): 5 to 172 s each on 4 vCPUs (AMD EPYC).", "def2-TZVPD single points in PySCF, in four functionals in SMD water, and in ωB97M-V also in C-PCM and a vacuum, 12 runs (3 to 20 atoms): 11 to 884 s each on 4 vCPUs (AMD EPYC, Intel Xeon).", "vibrations by B3LYP-D4 in C-PCM water, in PySCF, 5 runs (14 to 23 atoms): 212 to 1,077 s each on 16 vCPUs (AMD EPYC, Intel Xeon).", "a search for forms with more bound waters by a learned potential (OrbMol-v2, with a cheap continuum), with single points by B3LYP-D4 in C-PCM water in PySCF, 2 runs (20 to 26 atoms): 51 to 120 s each on 8 vCPUs (AMD EPYC, Intel Xeon).", "a search of outer waters by a learned potential (OrbMol-v2, with a cheap continuum), 7 runs (45 to 56 atoms): 667 to 1,076 s each on 32 vCPUs (AMD EPYC, Intel Xeon).", "relaxation with outer waters by B3LYP-D4 in C-PCM water, in PySCF, 5 runs (45 to 53 atoms): 342 to 980 s each on 16 vCPUs (AMD EPYC).", "def2-TZVPD single points in PySCF, in three functionals in SMD water, 4 runs (45 to 50 atoms): 561 to 764 s each on 16 vCPUs (AMD EPYC, Intel Xeon).", "def2-TZVPD single points in PySCF, in three functionals in SMD water, 3 runs (53 to 56 atoms): 772 to 1,006 s each on 32 vCPUs (AMD EPYC).", "vibrations with outer waters by B3LYP-D4 in C-PCM water, in PySCF, 8 runs (45 to 56 atoms): 1,294 to 2,355 s each on 32 vCPUs (AMD EPYC, Intel Xeon).", "relaxation of the likeliest forms by B3LYP-D4 in C-PCM water, in PySCF (23 atoms): 862 s on 16 vCPUs (AMD EPYC).", "def2-TZVPD single points in PySCF, in four functionals in SMD water, and in ωB97M-V also in C-PCM and a vacuum (23 atoms): 422 s on 8 vCPUs (AMD EPYC).", "relaxation with outer waters by B3LYP-D4 in C-PCM water, in PySCF, 2 runs (56 atoms): 661 to 1,278 s each on 32 vCPUs (AMD EPYC)."]}